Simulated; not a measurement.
{"formula": "MnFeRuGe", "space_group": "F-43m", "property": "orbital make-up of the electronic states", "method": {"name": "r²SCAN, with Löwdin's projections of the states", "program": "our DFT code", "known_error": "In our tests on 61 crystals, our DFT code and VASP agreed within 0.05 eV on a centre and 1 point on a share nine times in ten, but another choice of orbitals often changes a share by 10 to 60% of itself, and typically moves a centre by 0.1 eV, or by 0.3 for an early metal's d and 0.7 for a metal's p."}, "notes": ["Our DFT code projects the states on free atoms' orbitals, made orthogonal by Löwdin's method, and our own script averages over energy, so counts and shares are approximate.", "A shell's centre is the mean energy of the middle 80% of its filled states, over all its element's atoms, and its marks are the means around their 10% and 90% points. Its count includes its share of the bonds, so a formally empty shell has one too.", "Energies are from the Fermi level, and states are counted down to −12 eV, or −17 for Ge 4s and Ge 4p. A shell may have gaps between its marks, so its centre is a mean and needn't be a level. Weight in a distant band can pull a mark far out, and the centre too.", "Densities of states are of both spins, and are converged to about 5%, except beside narrow peaks and in dips. Those at the Fermi level are averaged over about 0.1 eV, so beside a steep edge they take in its tail.", "The rest of the states lies in shells that aren't named, such as most elements' outer s, or in no orbital, as between the atoms. Most metals' empty p shells aren't projected on, so their neighbours' counts and shares take in part of that weight.", "The remaining notes are on the crystal's structure and ground state.", "r²SCAN puts the magnetic metals Cr, Fe and Co too low in energy beside many of their compounds, so one that has been made can seem unstable, most of all where that element is among its competing phases.", "r²SCAN can give a metal moments that are too large, or that the real one lacks, and can choose the wrong order."], "caution": "The crystal's structure or ground state is in some doubt; see the notes after the results.", "structure": {"cell": {"a": 5.892}, "sites": [["Mn", "4a", 0, 0, 0], ["Fe", "4c", 0.25, 0.25, 0.25], ["Ru", "4d", 0.75, 0.75, 0.75], ["Ge", "4b", 0.5, 0.5, 0.5]], "relaxed_in": "r²SCAN", "starting_structure": "a calculated one from the Open Quantum Materials Database"}, "values": {"filled_shells": {"Mn 3d": {"electrons_per_atom": 5.7, "centre_eV": -2.66, "lower_mark_eV": -4.8, "upper_mark_eV": -1.0}, "Fe 3d": {"electrons_per_atom": 6.9, "centre_eV": -2.06, "lower_mark_eV": -4.3, "upper_mark_eV": -0.5}, "Ru 4d": {"electrons_per_atom": 7.6, "centre_eV": -2.89, "lower_mark_eV": -5.5, "upper_mark_eV": -0.9}, "Ge 4s": {"electrons_per_atom": 1.4, "centre_eV": -10.05, "lower_mark_eV": -11.1, "upper_mark_eV": -5.1}, "Ge 4p": {"electrons_per_atom": 3.1, "centre_eV": -4.56, "lower_mark_eV": -6.5, "upper_mark_eV": -1.6}}, "states_at_the_fermi_level_per_eV_per_atom": 0.58, "mean_states_per_eV_per_atom_in_ranges_from_the_fermi_level": {"−1.5 to 0 eV": 0.89, "−0.3 to 0 eV": 0.63, "0 to 0.3 eV": 0.48, "0 to 1.5 eV": 0.58}, "shares_at_the_fermi_level_percent": {"Fe 3d": 41, "Ru 4d": 28, "Mn 3d": 17, "Ge 4p": 7, "Ge 4s": 1, "the rest": 6}, "states_at_the_fermi_level_per_eV_per_atom_of_its_element": {"Mn 3d": 0.39, "Fe 3d": 0.95, "Ru 4d": 0.66, "Ge 4s": 0.021, "Ge 4p": 0.17}}, "ground_state": {"method": "r²SCAN", "program": "our DFT code", "energy_above_hull_meV_per_atom": 92, "magnetic_order": "antiferromagnetic"}, "notes_on_the_results": {"notes": ["Within 1.5 eV of the Fermi level the density of states, per eV and atom and averaged over about 0.1 eV, is highest (2.07) at the lower end of that range. Within 1.5 eV of the Fermi level it is lowest (0.43) at −1.20 eV.", "The remaining notes are on the crystal's structure and ground state.", "In its magnetic order, a distortion strains the crystal by up to 1.3% and shifts atoms by up to 0.04 Å, which is averaged out in the structure that is given."]}, "run_times": {"this_property": ["Our DFT code, r²SCAN single point with density of states (8 atoms, 10×10×10 k-mesh, 19×19×19 k-mesh for the density of states, spin-polarised): 73 s on 16 vCPUs (AMD EPYC)."]}}